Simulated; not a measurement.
{"step": "CH3CH2O* → CH3CHO* + H*", "face": "Co(0001)", "about": "Part of a network of reactions for the thermal atomic layer deposition of Co on itself. The slab was cut from the crystal at rev-vdW-DF2's lattice (a = 2.478, c = 4.003 Å), and is 6.0 Å thick, with its lowest 50% of atoms held. It's a magnet in rev-vdW-DF2, with up to 1.7 μB on an atom, and the learned potentials that proposed its structures take no spin. In rev-vdW-DF2's tests of this slab with Cl, CO and an adatom, a finer k-mesh than the energies' moved an energy of adsorption by up to 0.02 eV (1.2%), a wider cell (where the site was the same) by 0.01 eV (0.7%), and more held layers by 0.02 eV (0.9%), where the percentages are of those energies' mean size. r²SCAN+rVV10 makes the clean slab a stronger magnet than rev-vdW-DF2 does (1.80 μB an atom against 1.67), and can stand apart on it: counted from CH₄ and H₂, it puts a C atom 0.67 eV higher, against at most 0.13 on the pure metals without spin.", "method": "Plane-wave PAW DFT in our DFT code. rev-vdW-DF2 made the structures and vibrations, from starts that learned potentials proposed, and r²SCAN+rVV10, optB88-vdW and RPBE are single points on those structures. optB88-vdW is close kin to rev-vdW-DF2, so their agreement shows little, and RPBE has no dispersion, so it binds large fragments too weakly. A star marks what is adsorbed. Each fragment is alone in its cell on a clean face, where a film that grows is crowded and rough. Energies are electronic, with no zero-point energy unless they say so. The slab is Co64, with its lowest 32 atoms held, in a cell of 0.85 nm² by 22.5 Å, with a dipole correction. Its k-mesh is 2×2 shifted for structures and 3×3 shifted for energies, which are extrapolated from a Gaussian smearing of 0.2 eV. Each energy had a search for lower electronic states. rev-vdW-DF2's also tested for a magnet, and the other methods have spin only where it found one. Wavenumbers are with the slab held still, so by the reduced mass the stretch of a bond to one of its atoms is too low, by up to about half where that atom is much the lighter. Reactants and products are each at their lowest found, and apart, from runs that aren't among those timed here. Atoms count as bonded within 1.22 times the sum of their covalent radii plus 0.1 Å, and hollows of different stacking aren't told apart.", "search": "The learned potential PET-MAD began 18 scans and 40 guesses with the bonds half made, and refined the lowest, which it also tried at 24 other places. Another learned potential climbed from 32 copies of the lowest tops. DFT tried 3 of the lowest paths, and a lower one may exist. Moves between sites and conformers are taken to be faster than the step. One calculator jumped between all these structures, which is the likely cause of any warning on its trajectory's energy.", "known_errors": ["Against 15 barriers of small molecules on Ru, Rh, Ir and NiAl, derived from measurements (three are those of functionals that match molecular beams, one of them RPBE), the mean absolute error was 0.41 eV (46% of the mean size) in rev-vdW-DF2, 0.50 (55%) in r²SCAN+rVV10, 0.35 (39%) in optB88-vdW and 0.16 (18%) in RPBE. On average rev-vdW-DF2 put the 7 from the gas 0.56 eV (77%) too low, the 5 splittings on the surface 0.29 eV (31%) too low and the 3 recombinations 0.28 eV (22%) too high. In rev-vdW-DF2, 29 differences between them of over 0.2 eV (0.87 on average) were 58% off, and 86% had the right sign. So rev-vdW-DF2 missed our pass mark (0.2 eV and 25%, with differences under 50% off and 85% right in sign). RPBE met it. Trends between faces are barely tested. No measured case had a halogen, a precursor or a large ligand, or was on Mo or a silicide.", "A random 162 steps were searched again on PET-MAD alone, about three times as hard and from another seed. In rev-vdW-DF2 its top was over 0.1 eV lower (about 14% of a typical barrier) in 24, and that much higher in 11. Only 10 of the lower ones were converged saddles that lead to the products, and those were at most 0.5 eV lower.", "As a test of the program alone, VASP made r²SCAN+rVV10 single points on the same structures for 1099 steps of smaller fragments without spin. Its barriers differed from our DFT code's by a mean 0.004 eV (0.6% of their mean size), and by at most 0.03."], "outcome": "The top is a saddle that was converged on DFT's forces, with a negative curvature along its mode. DFT relaxations from its two sides gave the structures before and after it. Those could stop at 0.05 eV/Å, so either may be a shelf and no true minimum.", "top_above_the_reactants_eV": {"rev-vdW-DF2": 0.85, "r²SCAN+rVV10": 0.84, "optB88-vdW": 0.95, "RPBE": 1.04, "range": "0.20 eV, 22% of their mean size (0.11 eV without RPBE)"}, "reaction_energy_eV": {"rev-vdW-DF2": 0.31, "r²SCAN+rVV10": 0.35, "optB88-vdW": 0.4, "RPBE": 0.53, "range": "0.22 eV, 55% of their mean size (0.09 eV without RPBE)", "signs": "agree"}, "rates": {"about": "By transition-state theory, at kT/h over the highest in free energy of the top and the two sides, with no tunnelling, diffusion or count of equivalent paths. Where two fragments meet, a constant is per site, and is to be multiplied by both coverages. The adsorbate's atoms vibrate harmonically on a rigid slab, with imaginary modes and those under 50 cm⁻¹ raised to that, which understates the entropy of what is loosely bound.", "°C": [200, 300, 400], "forward": {"rev-vdW-DF2_zero_point_change_to_the_top_eV": -0.19, "rev-vdW-DF2_prefactor_over_the_top_at_300_°C_per_s": "3.5e+12", "log10_rate_constant_per_s": {"rev-vdW-DF2": [5.4, 6.7, 7.6], "r²SCAN+rVV10": [5.4, 6.8, 7.7], "optB88-vdW": [4.3, 5.8, 6.9], "RPBE": [3.4, 5.0, 6.2], "range": [2.0, 1.8, 1.5], "range_without_RPBE": [1.1, 1.0, 0.8]}}, "backward": {"rev-vdW-DF2_zero_point_change_to_the_top_eV": -0.02, "rev-vdW-DF2_prefactor_over_the_top_at_300_°C_per_s": "1.1e+13", "log10_rate_constant_per_s": {"rev-vdW-DF2": [7.4, 8.4, 9.1], "r²SCAN+rVV10": [7.9, 8.8, 9.5], "optB88-vdW": [7.2, 8.3, 9.0], "RPBE": [7.8, 8.7, 9.4], "range": [0.7, 0.5, 0.5], "range_without_RPBE": [0.7, 0.5, 0.5]}}}, "in_rev-vdW-DF2": {"apart": {"CH3CH2O*": "O to 3 Co", "CH3CHO*": "C to 1 Co; O to 3 Co", "H*": "H to 3 Co"}, "along_the_path": {"before": {"eV_against_the_top_on_the_structures_mesh": -0.79, "parting_C5–H7_Å": 1.1, "bonded": "O to 3 Co"}, "top": {"eV_against_the_top_on_the_structures_mesh": 0.0, "parting_C5–H7_Å": 1.55, "bonded": "C to 1 Co; H to 1 Co; O to 3 Co"}, "after": {"eV_against_the_top_on_the_structures_mesh": -0.39, "parting_C5–H7_Å": 2.33, "bonded": "C to 1 Co; H to 3 Co; O to 3 Co"}}, "at_the_top": {"bonds_to_the_slab_Å": {"C5–Co(s)": [2.1], "H7–Co(s)": [1.58], "O8–Co(s)": [2.02, 2.03, 2.11]}, "own_bonds_Å": {"C1–H2": 1.1, "C1–H3": 1.1, "C1–H4": 1.1, "C1–C5": 1.5, "C5–H6": 1.1, "C5–O8": 1.39}, "bader_charge_e": -0.58, "bader_charges_e": {"C1": 0.03, "H2": 0.02, "H3": 0.02, "H4": 0.02, "C5": 0.44, "H6": 0.05, "H7": -0.1, "O8": -1.06}, "work_function_eV": {"clean": 5.21, "with_it": 4.37}, "d_band_centre_of_the_bonded_atoms_when_clean_eV": -1.39, "moment_of_the_cell_μB": {"clean": 106.89, "with_it": 106.53}, "largest_move_of_a_slab_atom_Å": 0.13, "wavenumbers_cm-1": "911i 86 114 182 208 229 301 368 490 537 856 974 1043 1080 1153 1311 1353 1408 1418 1730 2913 2965 2983 3019", "structure_Å": "C1 0.00 0.00 3.08; H2 0.37 0.88 2.53; H3 0.86 -0.52 3.52; H4 -0.66 0.35 3.89; C5 -0.77 -0.92 2.18; H6 -1.11 -1.86 2.65; H7 0.40 -1.55 1.39; O8 -1.81 -0.31 1.49; Co(s) -0.42 -1.11 0.12; Co(s) -2.99 -1.12 0.06; Co(s) -1.70 1.12 0.06"}}, "run_times": ["a search for a fragment's poses with the learned potential PET-MAD (72 atoms): 754 s on 16 vCPUs (Intel Xeon).", "a search for a step's saddles with the learned potential PET-MAD (72 atoms): 2,122 s on 16 vCPUs (Intel Xeon).", "rev-vdW-DF2 search for a saddle and its ends in our DFT code, with the learned potential PET-MAD choosing the steps, 2 runs (72 atoms): 1,080 to 2,688 s each on 16 vCPUs (Intel Xeon).", "rev-vdW-DF2 relaxation of a slab in our DFT code (64 atoms): 82 s on 16 vCPUs (Intel Xeon).", "rev-vdW-DF2 single point on a slab in our DFT code, with a search for lower electronic states, 3 runs (64 to 72 atoms): 138 to 311 s each on 16 vCPUs (Intel Xeon).", "r²SCAN+rVV10 single point on a slab in our DFT code, with a search for lower electronic states, 2 runs (64 to 72 atoms): 241 to 496 s each on 16 vCPUs (AMD EPYC).", "optB88-vdW single point on a slab in our DFT code, with a search for lower electronic states, 2 runs (64 to 72 atoms): 277 to 628 s each on 16 vCPUs (Intel Xeon).", "RPBE single point on a slab in our DFT code, with a search for lower electronic states, 2 runs (64 to 72 atoms): 124 to 150 s each on 16 vCPUs (AMD EPYC).", "searches for saddles and their ends with a learned potential, and not DFT (72 atoms): 12 s on one shared H100.", "rev-vdW-DF2 force constants of an adsorbate by finite differences in our DFT code, 2 runs (72 atoms): 525 to 944 s each on 16 vCPUs (AMD EPYC, Intel Xeon)."]}